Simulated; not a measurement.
{"property": "core-level binding energies and their shifts (XPS)", "surface": "fluorinated monoclinic HfO₂(001), with 7.6 bridging F per nm²", "species": "Si2H6 (disilane), adsorbed whole. 1 of its H is bonded to 1 Hf of the surface.", "structure_from": "r²SCAN+rVV10 in our DFT code relaxed it, after a search with a learned potential. It's the lowest structure found in which the adsorbate stays whole, and its reactions, which may lead lower, weren't searched for. In that functional it lies at -0.60 eV from the clean slab and the free adsorbate.", "series": ["Core levels after adsorption of Si2H6 on monoclinic HfO₂(001), changing how the surface is ended"], "slab": "The slab was cut from the bulk crystal, with 4 trilayers, of which the lowest is held. Water was split on it, at places that were sought with the learned potential PET-MAD and ranked in r²SCAN+rVV10, and each OH was then replaced by F. Its back has the same ending, which is held too. Here its cell has 16 F, 56 O, 32 Hf, 2 Si and 6 H in all, on 1.06 nm², which makes 0.95 of the added species per nm². A form in which half of the F have changed places with O is lower by about 0.01 eV for each F. The clean face is metastable, as a rearranged form of a slab of 104 atoms lies about 0.2 eV lower in r²SCAN+rVV10.", "definition": "A binding energy is the energy that takes one electron out of that atom's core shell, with the other electrons relaxed and the nuclei held, as in the main line of an X-ray photoelectron spectrum (XPS). It counts from the clean face's vacuum level, with the substrate's own lines held where they are on the clean face, as spectra are aligned in practice. A measured spectrum counts from the sample's Fermi level, and so lies several eV lower, so it's the distances between the lines here, the substrate's included, that compare with one. A shift is this line less the other, so that a positive one is a higher binding energy. Its initial-state part is the change in the depth of the shell's Kohn–Sham level without a hole, and its final-state part is the rest, which is negative where the hole is better screened. Satellites, multiplets and vibrations are left out.", "method": "Plane-wave PAW DFT in VASP 6.6.1, in r²SCAN, HSE06 and PBEsol, all on that one structure, with a cutoff of 450 eV, real-space projectors, Gaussian smearing of 0.05 eV, the Γ point, and the Coulomb kernel cut off across the vacuum. The PAW files are F, O, Hf_sv_GW, Si_GW and H. Each energy is the difference of two self-consistent total energies, with and without the hole (ΔSCF). The hole is spherical and has no spin, and the rest of the core is frozen. The runs have no spin. The electron leaves the slab. Our own classical correction turns the thin slab, with a hole in every cell, into a thick solid with one hole. It treats the hole as a charge in a layered dielectric (after Komsa and Pasquarello, Phys. Rev. Lett. 110, 095505, 2013), whose permittivity is the slab's own answer to a field in r²SCAN. With a hole the bands' fillings are held, with few or no empty bands, so VASP's warnings of too few bands and of their order are expected. The energy is minimised until a step gains under 3 meV, or for at most 16 steps (twice, if those still gain over 30), in PBEsol from the ground state's orbitals, and then in each other functional from the last one's. That aims at the state which grows out of the ground state, though where the hole pulls an empty level down, electrons can drift into it. Charges are Bader's, from critic2, and count the hole's own. They're only a rough guide to a shift, since a hole makes its atom's basin swell, and the border between two atoms of one element moves easily. So a species' gain of Bader electrons overstates what the hole draws from the slab, most of all where its atom is bonded to the surface. A bond here is a distance within about 0.4 Å of the sum of two covalent radii.", "scale": "The calculation gives only differences, so each functional is made to match one measured line of each element, which no shift depends on: Si 2p3/2 at 107.1 eV in SiH4 gas (our estimate from the 107.3 eV that Ozaki et al., 2016 give for Si 2p, which we take for the doublet's centre); Hf 4f7/2 at 14.2 eV from the Fermi level in hafnium (as given by the X-Ray Data Booklet), with HSE06 made to match r²SCAN on HfCl4 gas instead; O 1s at 539.9 eV in H2O gas (as given by Ozaki et al., 2016). ", "known_errors": "Our lab check was on OH, water and small molecules on oxides, half of them on TiO₂. r²SCAN missed 14 measured shifts between two lines of one element in one sample by 0.30 eV on average, or 11% of their mean size (HSE06 by 0.31 eV and PBEsol by 0.29 eV), and by 1.1 at most, and had the right sign in 14 of the 14 of 0.2 eV or more. It missed 4 distances between lines of unlike elements by 0.34 eV on average, or 0.16% (HSE06 by 0.26 eV and PBEsol by 0.53 eV), and by 0.5 at most. That met our own marks. It had no case like this one, with such a species on this sort of substrate, so these values' errors may be larger. A transition metal's own line in a compound is less sure: r²SCAN missed 6 measured shifts of Ti, Cr, Fe and Co between gases by 0.45 eV on average, or 18% (HSE06 by 0.30 eV). The scale of Hf is set in a metallic crystal, and carries over to other materials less well. On such scales r²SCAN's binding energies of gases were off from measurements by -0.1 to +0.1 eV for Sn, -1.2 to -0.3 eV for Ti, -1.1 to -0.3 eV for Cr, +0.3 to +0.4 eV for Fe and +0.2 to +0.9 eV for Co (at most 0.3%), and no other element was tested. A distance between such a line and another element's has that error too, and shifts between like compounds should be surer. On the molecules by which we chose the PAW files, r²SCAN's shifts differed on average from those of all-electron PySCF, whose whole core relaxes, by 0.18 eV for Si (7%; 6 molecules; 0.11 eV in the final-state part alone), 0.04 eV for Hf (2%; 3 molecules; 0.25 eV in the final-state part alone) and 0.03 eV for O (2%; 8 molecules; 0.05 eV in the final-state part alone). In tests on a few insulators and semiconductors, a line moved by 0.03 eV on average and 0.16 at most with the holes twice as far apart, at the same coverage (21 holes, in PBEsol); by 0.03 eV on average and 0.10 at most with a thicker slab (9 holes, in PBEsol); by 0.01 eV on average and 0.08 at most with a finer k-mesh (15 holes, in PBEsol); by 0.03 eV on average and 0.13 at most with a cutoff of 600 eV and exact projectors (9 holes, in r²SCAN). Between our thin slabs of one compound, the distance of the substrate's own lines from each other varies by up to about 0.4 eV (0.7 in SrTiO₃). No shift of a surface species from a free molecule was checked against measurements, and such a one also has the error of the face's vacuum level. The lines are for this coverage, and include the field of the species in the other cells. In three PBEsol tests outside metals, a quarter of the coverage moved a line by 0.14 to 0.37 eV, or 14 to 27% of the species' change to the vacuum level. A line also depends on its structure: bonds 0.02 Å shorter moved one molecule's Hf 4f by 0.22 eV.", "substrate": {"about": "Its own lines are of a hole on one atom near the clean slab's middle, which is only 5 Å under its outermost atoms, moved by their initial-state shifts to the mean of that element's atoms there.", "binding_energy_eV": {"Hf 4f7/2": {"r²SCAN": 22.56, "HSE06": 22.59, "PBEsol": 22.15}, "O 1s": {"r²SCAN": 536.44, "HSE06": 536.48, "PBEsol": 536.52}}, "standard_deviation_of_those_atoms'_levels_in_r²SCAN_eV": {"Hf": 0.04, "O": 0.17}, "electronic_permittivity_in_the_slab's_middle_in_r²SCAN": 4.3, "change_of_the_vacuum_level_from_the_clean_face's_in_r²SCAN_eV": -0.31}, "lines": [{"line": "Si 2p3/2", "atom": "Si1", "which_is": "Si in Si2H6, bonded to 3 H and Si", "atoms_like_it_with_itself": 1, "bond_lengths_ang": {"H": [1.48, 1.48, 1.49], "Si": [2.34]}, "height_over_the_clean_face's_outermost_heavy_atom_ang": 2.7, "binding_energy_eV": {"r²SCAN": 106.03, "HSE06": 106.09, "PBEsol": 106.01}, "shifts": [{"from": "free Si2H6's Si bonded to 3 H and Si", "eV": {"r²SCAN": -0.55, "HSE06": -0.51, "PBEsol": -0.61}, "initial-state_part_in_r²SCAN_eV": 0.44, "final-state_part_in_r²SCAN_eV": -0.99}], "in_r²SCAN": {"bader_charge_without_and_with_the_hole_e": [2.14, 0.87], "species'_gain_of_bader_electrons_with_the_hole": 0.09, "correction_for_the_hole's_images_already_included_eV": 3.62}}, {"line": "Si 2p3/2", "atom": "Si2", "which_is": "Si in Si2H6, bonded to 3 H and Si", "atoms_like_it_with_itself": 1, "bond_lengths_ang": {"H": [1.48, 1.48, 1.51], "Si": [2.34]}, "height_over_the_clean_face's_outermost_heavy_atom_ang": 2.1, "binding_energy_eV": {"r²SCAN": 106.28, "HSE06": 106.35, "PBEsol": 106.24}, "shifts": [{"from": "free Si2H6's Si bonded to 3 H and Si", "eV": {"r²SCAN": -0.3, "HSE06": -0.25, "PBEsol": -0.38}, "initial-state_part_in_r²SCAN_eV": 0.9, "final-state_part_in_r²SCAN_eV": -1.2}], "in_r²SCAN": {"bader_charge_without_and_with_the_hole_e": [1.75, 0.94], "species'_gain_of_bader_electrons_with_the_hole": 0.11, "correction_for_the_hole's_images_already_included_eV": 3.5}}, {"line": "Hf 4f7/2", "atom": "Hf3", "which_is": "surface Hf bonded to 4 O, 2 F and H", "atoms_like_it_with_itself": 1, "bond_lengths_ang": {"O": [1.94, 2.03, 2.11, 2.2], "F": [2.09, 2.14], "H": [2.24]}, "height_over_the_clean_face's_outermost_heavy_atom_ang": -1.1, "binding_energy_eV": {"r²SCAN": 22.66, "HSE06": 22.69, "PBEsol": 22.23}, "shifts": [{"from": "the substrate's own line", "eV": {"r²SCAN": 0.1, "HSE06": 0.1, "PBEsol": 0.09}, "initial-state_part_in_r²SCAN_eV": -0.12, "final-state_part_in_r²SCAN_eV": 0.22}], "in_r²SCAN": {"bader_charge_without_and_with_the_hole_e": [2.63, 2.79], "correction_for_the_hole's_images_already_included_eV": 3.02}}], "agreement_of_the_functionals": {"shifts_whose_sign_they_agree_on": 2, "shifts_whose_sign_they_disagree_on": 0, "other_shifts_within_0.1_eV_of_zero_in_one_or_more": 1, "their_mean_span": "0.08 eV, or 27% of the shifts' mean size"}, "clean_face's_top_atoms'_binding_energies_in_r²SCAN_eV": ["Hf bonded to 4 O and 2 F, 1.1 Å deep: 22.73", "Hf bonded to 5 O and 2 F, 1.4 Å deep: 22.87"], "structure": {"about": "In Å, with z along the outward normal. The atoms with lines are numbered, and the rest of the species and the slab's nearest atoms follow.", "cell_ang": [[10.179, 0.0, 0.0], [0.0, 10.368, 0.0], [0.0, 0.0, 25.0]], "atoms": ["Si1 0.00 0.00 0.00", "Si2 2.24 0.08 -0.69", "Hf3 1.56 -1.16 -3.82", "H -0.62 -1.28 -0.42", "H -0.03 0.07 1.49", "H -0.76 1.16 -0.53", "H 3.20 -0.36 0.35", "H 2.66 1.40 -1.20", "H 2.50 -0.89 -1.81", "O 0.25 -0.01 -2.96", "O 2.89 0.24 -4.47", "F 0.57 -2.63 -2.72", "O 1.01 -2.67 -5.19", "F 3.22 -2.44 -3.43", "O 0.55 -0.14 -5.49", "F 3.22 2.81 -3.38", "F 0.58 2.55 -2.75", "O 5.41 -0.01 -2.95", "Hf -0.51 1.35 -4.14", "Hf 2.13 0.96 -6.40", "Hf -0.49 -3.84 -4.11", "F -1.88 -2.39 -3.37", "F -1.87 2.79 -3.37", "Hf -0.10 -1.67 -6.84", "Hf 4.59 1.34 -4.12", "F 5.67 2.55 -2.74"]}, "run_times": ["the ground state of a slab in VASP, in PBEsol and then r²SCAN and then HSE06, with its answer to a field (112 atoms): 3,149 s on 16 vCPUs (Intel Xeon).", "a core hole of a slab in VASP, in PBEsol and then r²SCAN and then HSE06, 3 runs (112 atoms): 1,790 to 2,480 s each on 16 vCPUs (AMD EPYC)."]}